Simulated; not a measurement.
{"formula": "Hf2ZrN2", "space_group": "R-3m", "property": "phonon-limited electrical resistivity", "method": {"name": "Harmonic phonons and their coupling to the electrons by linear response in PBEsol, with spin–orbit coupling, and then the Boltzmann equation, whose result our own script scales to the converged plasma energy", "program": "dft", "known_error": "In our tests on 16 heavy metals it gave 0.6 to 1.3 times the measured resistivities, and typically 0.85 times."}, "notes": ["The mesh of phonons stands for a supercell 12 Å wide. The electrons' smearing of 0.4 eV, with which the phonons were calculated, can hide a weak charge-density wave. For the sums over the Fermi surface, the phonons and their coupling were interpolated onto a much denser mesh.", "The resistivity that is given without an axis is the inverse of the conductivity's mean over directions, the mean free path is a mean too, and the plasma energy a root mean square.", "In our tests on 19 superconductors, which were without spin–orbit coupling, λ in PBEsol missed the value inferred from experiment by a factor of 1.4 on average.", "It's in PBEsol since we don't run r²SCAN's linear response with spin–orbit coupling."], "caution": "Some of these results are doubtful; see the notes after them.", "structure": {"cell": {"a": 3.23, "c": 23.367}, "sites": [["Hf", "6c", 0, 0, 0.221], ["Zr", "3a", 0, 0, 0], ["N", "6c", 0, 0, 0.3903]], "relaxed_in": "r²SCAN", "starting_structure": "a calculated one, made by putting other elements into a structure from the Materials Project or the Crystallography Open Database and relaxing it with the learned potential PET-OMat"}, "values": {"resistivity_300K_microohm_cm": 44, "resistivity_by_axis_300K_microohm_cm": {"a": 57, "c": 31}, "resistivity_rise_300K_percent_per_K": 0.42, "resistivity_77K_microohm_cm": 5.2, "resistivity_of_8nm_wire_along_best_of_three_axes_300K_microohm_cm": 47, "current_weighted_mean_free_path_300K_nm": 5.4, "drude_lifetime_300K_fs": 13, "electronic_thermal_conductivity_by_wiedemann_franz_300K_W_per_m_K": 17, "plasma_energy_eV": 2.9, "plasma_energy_by_axis_eV": {"a": 2.6, "c": 3.5}, "root_mean_square_fermi_speed_1e6_m_per_s": 0.39, "states_of_both_spins_at_fermi_level_per_eV_per_atom": 0.31, "electron_phonon_coupling_lambda": 0.35, "transport_electron_phonon_coupling": 0.38, "phonon_energy_below_which_half_of_the_transport_coupling_lies_meV": 20, "phonon_energy_below_which_half_of_the_resistivity_at_77K_lies_meV": 15}, "ground_state": {"method": "r²SCAN", "program": "dft", "energy_above_hull_meV_per_atom": 0, "magnetic_order": "none"}, "notes_on_the_results": {"notes": ["The values aren't for the structure given, but for the one to which it relaxes again in PBEsol without spin–orbit coupling, where its volume is 1.9% smaller.", "In μΩ cm, the resistivity is 1207 times the transport coupling, λ_tr, over the square of the plasma energy in eV, times 0.86 for how fully 300 K excites the phonons, and times 0.97 for the rest: the current favours the states that scatter least, and the bands change within kT of the Fermi level. The rise with temperature and the value at 77 K are by Ziman's formula, which at 77 K lay 10 to 80% above the full Boltzmann equation in our tests.", "The wire is a square one along c, the best of three directions at right angles, whose walls scatter every electron diffusely. Wires in other directions may differ: in our two tests on cubic metals, they gave up to 7% more in NiAl, and about twice as much in ReO₃.", "The mean free path isn't scaled to the converged plasma energy, and its convergence with the mesh for the Fermi surface wasn't checked. With an eighth of the points on the mesh for the Fermi surface, the resistivity comes out within 1%, and the wire's differs by 1%. The full mesh's density of states is within 3% of the converged one. The phonons' own mesh wasn't refined. The phonons were calculated directly at none of the wavevectors that would double the primitive cell, so an instability there could be missed."]}, "run_times": {"this_property": ["PBEsol single point, 2 runs (5 atoms): 5 s (144 k-points) and 14 s (1,350 k-points) on 4 vCPUs (Intel Xeon).", "PBEsol relaxation (5 atoms, 675 k-points, 6 steps): 17 s on 4 vCPUs (Intel Xeon).", "PBEsol+SOC DFPT electron–phonon coupling with its ground state, Boltzmann resistivity and Eliashberg equations (5 atoms, 675 k-points, 25-point q-mesh, 12,800-point fine k- and q-mesh): 2.7 h on 60 vCPUs (Intel Xeon).", "Together these used 164 vCPU-hours."]}}